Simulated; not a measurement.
{"formula": "La2Pt", "space_group": "Cmc2_1", "property": "electric field gradients and quadrupole couplings", "method": {"name": "r²SCAN", "program": "our DFT code", "known_error": "In our tests on 74 crystals, 83 quadrupole couplings of various elements lay typically 10% from the measured ones, and within 25% four times in five, though small ones can be far off."}, "notes": ["The gradients are for atoms at rest. Vzz is the tensor's principal value of largest size. A coupling is the size of eQVzz/h, for the isotope's tabulated quadrupole moment Q (Stone, IAEA, INDC(NDS)-0833, 2021). A site's number counts its element's sites in the structure's order. The gradients are calculated with harder PAW data than usual, which can change the gradients at elements other than Pt by about a tenth.", "Spin–orbit coupling is left out, which can move the gradients at and beside Pt. In our tests it moved some heavy elements' by next to nothing, and Bi's in Bi₂Se₃ by over half.", "The gradient at Pt is what is left of large parts that cancel. In our repeats of gradients over 0.3 × 10²¹ V/m² that passed our other checks, our DFT code's and VASP's sizes differed by over a quarter at 3 of 36 sites of Pd and 12 of 55 of Pt."], "caution": "Some of these results are doubtful; see the notes after them.", "structure": {"cell": {"a": 3.995, "b": 12.662, "c": 7.151}, "sites": [["La", "4a", 0, 0.0127, 0], ["La", "4a", 0, 0.2836, 0.2066], ["Pt", "4a", 0, 0.384, 0.7767]], "relaxed_in": "r²SCAN", "starting_structure": "a calculated one from the Alexandria database"}, "values": {"sites": {"La1": {"Vzz_1e21_V_per_m2": 16.5, "asymmetry": 0.08, "isotope": "139La", "quadrupole_coupling_size_MHz": 82.2, "highest_NQR_line_MHz": 17.6}, "La2": {"Vzz_1e21_V_per_m2": 8.36, "asymmetry": 0.89, "isotope": "139La", "quadrupole_coupling_size_MHz": 41.7, "highest_NQR_line_MHz": 8.17}}}, "ground_state": {"method": "r²SCAN", "program": "our DFT code", "energy_above_hull_meV_per_atom": 37, "magnetic_order": "none"}, "notes_on_the_results": {"notes": ["By Löwdin's projections, Pt's d orbitals hold 8.95 electrons, and dxy + dx²−y² − (dxz + dyz)/2 − dz² is +0.01, with z along the axis of Vzz. These counts move charge from anions to cations, so they compare only between sites with like neighbours, and to about 0.03 electron. A positive imbalance makes Vzz more positive, but uneven p orbitals, which aren't counted, often outweigh it.", "At La1 and La2, a coarser mesh of k-points may change the gradient by up to a quarter, or by 0.04 × 10²¹ V/m² where it is small.", "Where the asymmetry is near 1, Vzz's sign and axis say little.", "The remaining notes are on the crystal's structure and ground state.", "Another structure of this formula, one built by analogy with a form of Gd₂Pt, in space group Pnma, lies 21 meV per atom below the crystal."]}, "run_times": {"this_property": ["Our DFT code, r²SCAN single point with electric field gradients, 2 runs (6 atoms, 800 eV cutoff): 44 s (1,120 k-points) and 79 s (2,400 k-points) on 16 vCPUs (AMD EPYC).", "Our DFT code, r²SCAN single point (6 atoms, 540 k-points): 33 s on 4 vCPUs (AMD EPYC).", "Together these used 35 vCPU-minutes."]}}